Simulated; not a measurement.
{"material": "amorphous Si₇₆Zr₁₅Al₉ oxide", "family": "silicate glasses and oxynitrides", "design": {"base": "Si", "second": "Al", "second_percent": 9, "third": "Zr", "third_percent": 15, "fourth": null, "fourth_percent": 0, "nitrogen": 0}, "nominal_atomic_percent": {"Al": 3.05, "O": 66.16, "Si": 25.72, "Zr": 5.08}, "method": "One cell of this glass, which learned potentials quenched from the melt and DFT then relaxed. One cell's values scatter about the glass's. Springs kept the hot anions from pairing. So fast a quench leaves more disorder than a real glass has, and the composition may really crystallise or unmix. VASP then calculated the cells in r²SCAN+rVV10 at one k-point, without spin. A learned potential proposes how the ions follow a strain or a field, and directions in which it slides are pinned. That can leave one cell's modulus a fifth too high. The moduli are Voigt's averages, an upper bound. Neighbours are counted within 1.32 times the cation's usual distance to its three nearest anions, and their means are over the cations. The mean bond length averages each kind of bond's median. The formation energy is from the elements' crystals and molecules, with no correction. The electrons' responses are plain r²SCAN's. The spectrum is of independent electrons on a finer mesh, with the empty bands raised by HSE06's shift. Tauc's line is fitted where α is 30,000 to 200,000 per cm, and no gap is given where it ends well below the cells' lowest transitions. The index is at 633 nm, from ε∞ in a finite field, with that spectrum's dispersion.", "check_against_measurements": {"summary": "Against measurements on dense films and bulk glasses of oxides and oxynitrides, this method's mean error, and its root-mean-square error in a change, were: density 1% low and 5% (45 cases); Young's modulus 18% low and 21% (29 cases); index 1% high and 3% (34 cases); dielectric constant κ 3% low and 37% (76 cases); Tauc gap 13% low and 23% (31 cases, and 1 with no value). Over amorphous materials of all sorts, they were 1% high and 2% for 50 bond lengths, and 1% high and 13% for 53 coordination numbers. No formation energy or thermal conductivity was compared.", "properties": {"density": {"bar": "met", "least_change_taken_as_resolved": "12%"}, "Young's modulus": {"bar": "missed, with an error in a change of 21% (23% among films), against a bar of 11% and 64% for predicting no change", "least_change_taken_as_resolved": "26%"}, "refractive index": {"bar": "missed, with an error in a change of 4.1% among films, against a bar of 3.5% and 19% for predicting no change", "least_change_taken_as_resolved": "7%"}, "dielectric constant κ": {"bar": "missed, with an error in a change of 37% (45% among films), against a bar of 15% and 90% for predicting no change", "least_change_taken_as_resolved": "57%"}, "Tauc gap": {"bar": "missed, with an error in a change of 23%, against a bar of 9% and 39% for predicting no change", "least_change_taken_as_resolved": "26%"}, "mean bond length": {"bar": "missed, with an error in a change of 2.7% among films, against a bar of 2% and 22% for predicting no change", "least_change_taken_as_resolved": "4%"}, "mean coordination number": {"bar": "missed, with an error in a change of 13% (15% among films), against a bar of 10% and 69% for predicting no change", "least_change_taken_as_resolved": "17%"}}}, "atoms_in_the_cell": {"Al": 4, "O": 68, "Si": 26, "Zr": 5}, "density_g_per_cm3": 2.578, "youngs_modulus_gpa": 61.438, "mean_coordination": 4.171, "mean_bond_length_angstrom": 1.709, "formation_energy_ev_per_atom": -3.052, "static_dielectric_constant": 4.987, "refractive_index": 1.549, "tauc_gap_ev": 5.81, "bulk_modulus_gpa": 29.407, "shear_modulus_gpa": 26.671, "electronic_dielectric_constant": 2.363, "hse06_gap_between_levels_at_gamma_ev": 4.678, "failures": [], "structure_from_the_learned_potential": {"cubic_cell_side_angstrom": 11.633, "positions_angstrom": {"Al": [[4.556, 4.852, 7.41], [4.538, 7.186, 5.274], [3.545, 0.111, 10.758], [5.298, 7.937, 7.839]], "O": [[0.813, 5.824, 4.059], [8.022, 10.59, 0.19], [8.772, 5.997, 3.417], [0.747, 3.865, 5.828], [8.866, 10.999, 2.679], [11.41, 5.386, 8.181], [2.885, 10.163, 10.586], [9.62, 8.033, 1.927], [1.837, 8.228, 3.94], [4.931, 3.755, 5.991], [6.878, 3.489, 4.164], [10.215, 0.238, 7.402], [5.291, 2.78, 10.707], [1.233, 5.688, 11.323], [1.728, 11.255, 3.389], [8.801, 9.721, 6.993], [4.48, 8.73, 6.321], [5.235, 11.047, 7.138], [11.616, 9.798, 2.267], [9.218, 3.591, 1.566], [4.836, 2.359, 1.511], [2.925, 1.555, 11.557], [0.499, 0.931, 9.006], [10.711, 3.995, 3.786], [7.653, 3.075, 9.282], [7.617, 0.371, 7.647], [8.633, 9.192, 9.602], [8.75, 5.166, 7.964], [2.381, 6.492, 2.012], [4.454, 8.313, 9.268], [0.689, 3.508, 0.931], [1.912, 8.451, 8.849], [7.006, 8.056, 7.876], [9.765, 11.559, 10.035], [6.732, 0.555, 1.952], [5.573, 1.84, 8.301], [1.133, 3.506, 9.932], [9.467, 1.857, 3.517], [0.421, 7.756, 0.858], [3.284, 0.74, 9.125], [10.37, 5.617, 5.866], [8.034, 8.42, 4.101], [1.887, 1.924, 7.199], [11.511, 0.871, 1.761], [5.523, 4.466, 8.739], [5.51, 7.718, 3.949], [3.185, 4.082, 0.068], [7.64, 3.278, 6.64], [3.317, 6.154, 4.571], [10.962, 11.313, 4.121], [2.846, 7.698, 11.291], [1.863, 10.855, 7.516], [8.654, 0.051, 5.276], [2.932, 1.786, 4.428], [6.108, 10.117, 4.787], [9.692, 7.493, 7.789], [10.062, 2.962, 8.024], [10.389, 9.541, 11.555], [2.869, 4.427, 7.412], [11.426, 10.012, 8.816], [4.959, 6.449, 6.851], [10.522, 7.971, 4.322], [4.228, 0.123, 2.707], [6.031, 1.441, 5.753], [4.983, 11.622, 0.136], [0.592, 8.879, 6.544], [3.572, 10.907, 5.082], [6.661, 9.558, 2.249]], "Si": [[8.536, 3.559, 8.005], [0.267, 11.329, 2.721], [9.159, 10.205, 10.741], [9.212, 7.555, 3.437], [8.814, 11.307, 6.828], [1.593, 4.127, 11.356], [5.171, 0.753, 1.532], [7.55, 10.817, 1.718], [11.479, 4.892, 4.927], [2.132, 6.663, 3.599], [6.006, 3.056, 9.309], [9.394, 0.303, 3.889], [10.881, 8.752, 1.209], [4.036, 2.705, 0.123], [8.495, 8.567, 8.099], [6.107, 0.77, 7.247], [1.987, 0.66, 8.262], [4.847, 10.238, 5.794], [1.771, 6.927, 0.552], [3.076, 8.686, 10.013], [10.869, 11.536, 8.851], [10.072, 5.963, 7.474], [1.075, 9.487, 7.967], [6.377, 3.026, 5.616], [6.54, 8.926, 3.746], [3.165, 0.287, 3.878]], "Zr": [[2.717, 3.192, 5.883], [0.32, 9.187, 4.661], [10.936, 2.786, 2.036], [8.606, 4.031, 3.367], [0.374, 3.504, 8.155]]}}, "structure_relaxed_by_dft": {"cubic_cell_side_angstrom": 11.535, "positions_angstrom": {"Al": [[4.431, 4.767, 7.469], [4.394, 7.069, 5.298], [3.503, 0.176, 10.603], [5.226, 7.858, 7.812]], "O": [[0.703, 5.812, 3.883], [7.94, 10.46, 0.174], [8.727, 5.933, 3.414], [0.78, 3.885, 5.68], [8.762, 10.812, 2.673], [11.398, 5.411, 8.058], [2.78, 10.161, 10.428], [9.479, 7.981, 1.916], [1.91, 8.139, 3.936], [4.869, 3.736, 6.015], [6.749, 3.442, 4.135], [10.176, 0.206, 7.302], [5.381, 2.778, 10.754], [1.297, 5.692, 11.157], [1.666, 11.105, 3.449], [8.681, 9.649, 6.831], [4.38, 8.637, 6.311], [5.22, 10.911, 7.165], [11.496, 9.721, 2.241], [9.099, 3.643, 1.452], [4.746, 2.288, 1.594], [2.906, 1.615, 11.417], [0.549, 0.931, 8.899], [10.576, 3.901, 3.709], [7.678, 3.091, 9.242], [7.592, 0.386, 7.637], [8.538, 9.157, 9.452], [8.72, 5.156, 7.906], [2.439, 6.396, 1.993], [4.468, 8.303, 9.269], [0.738, 3.55, 0.946], [1.934, 8.322, 8.782], [6.933, 7.949, 7.75], [9.713, 11.487, 9.958], [6.648, 0.481, 1.959], [5.583, 1.827, 8.343], [1.191, 3.475, 9.85], [9.284, 1.836, 3.323], [0.402, 7.626, 0.946], [3.299, 0.802, 8.968], [10.263, 5.578, 5.766], [7.918, 8.303, 4.124], [1.884, 1.868, 6.983], [11.463, 0.877, 1.689], [5.463, 4.436, 8.762], [5.375, 7.594, 3.976], [3.237, 4.11, 0.1], [7.595, 3.258, 6.597], [3.203, 5.959, 4.604], [10.829, 11.286, 4.07], [2.844, 7.748, 11.285], [1.888, 10.721, 7.429], [8.531, 0.167, 5.222], [2.918, 1.79, 4.294], [6.013, 10.01, 4.761], [9.641, 7.476, 7.674], [10.069, 2.968, 7.888], [10.309, 9.412, 11.419], [2.75, 4.288, 7.427], [11.359, 9.913, 8.759], [4.785, 6.367, 6.892], [10.453, 7.966, 4.284], [4.14, 11.525, 2.663], [5.936, 1.419, 5.777], [4.919, 11.524, 0.099], [0.608, 8.732, 6.495], [3.526, 10.864, 5.125], [6.553, 9.385, 2.229]], "Si": [[8.541, 3.546, 7.934], [0.242, 11.25, 2.688], [9.086, 10.117, 10.622], [9.13, 7.5, 3.441], [8.746, 11.24, 6.745], [1.647, 4.127, 11.255], [5.094, 0.685, 1.533], [7.453, 10.639, 1.704], [11.341, 4.854, 4.803], [2.104, 6.563, 3.562], [6.038, 3.054, 9.322], [9.256, 0.314, 3.814], [10.765, 8.656, 1.206], [4.054, 2.713, 0.173], [8.41, 8.507, 7.959], [6.065, 0.754, 7.272], [2.002, 0.663, 8.102], [4.788, 10.143, 5.807], [1.786, 6.885, 0.573], [3.057, 8.662, 9.957], [10.817, 11.445, 8.768], [10.03, 5.947, 7.376], [1.091, 9.364, 7.905], [6.312, 2.998, 5.611], [6.424, 8.789, 3.746], [3.123, 0.248, 3.858]], "Zr": [[2.724, 3.211, 5.711], [0.387, 9.144, 4.625], [10.798, 2.785, 1.907], [8.468, 3.98, 3.275], [0.511, 3.546, 8.038]]}}, "run_times": ["melt and quench on the learned potential PET-MAD-S 1.6, 6 runs (98 to 103 atoms): 6,642 to 7,343 s each on 4 vCPUs (AMD EPYC).", "r²SCAN+rVV10 relaxation in VASP, 6 runs (98 to 103 atoms): 316 to 605 s each on 16 vCPUs (AMD EPYC, Intel Xeon).", "r²SCAN response to a field in VASP, 4 runs (98 to 103 atoms): 1,119 to 1,695 s each on 16 vCPUs (AMD EPYC, Intel Xeon).", "r²SCAN response to a field in VASP (again, by damped steps, as the Born charges had missed their sum rule), 4 runs (98 to 103 atoms): 1,140 to 2,382 s each on 16 vCPUs (AMD EPYC, Intel Xeon).", "r²SCAN+rVV10 force constants in VASP, 4 runs (98 to 103 atoms): 420 to 606 s each on 16 vCPUs (AMD EPYC, Intel Xeon).", "r²SCAN+rVV10 elastic constants in VASP, 6 runs (98 to 103 atoms): 708 to 4,322 s each on 16 vCPUs (AMD EPYC, Intel Xeon).", "HSE06 levels in VASP, 4 runs (98 to 103 atoms): 169 to 243 s each on 16 vCPUs (AMD EPYC).", "r²SCAN optical spectrum in VASP, 4 runs (98 to 103 atoms): 540 to 913 s each on 16 vCPUs (AMD EPYC, Intel Xeon)."]}